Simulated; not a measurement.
{"formula": "SrYAgTe3", "space_group": "Cmcm", "property": "refractive index and optical absorption", "method": {"name": "r²SCAN+rVV10 by independent particles, moved to HSE06's gap, without excitons, local fields, phonons or spin–orbit coupling", "program": "dft", "known_error": "In our tests on 54 crystals with direct gaps over 1.2 eV, it missed the refractive index measured below the gap by 3% on average, while Abbe numbers were about a quarter too high, and absorption near the edge was often only half the measured."}, "notes": ["If p, d or f levels of Te form a band edge, spin–orbit coupling mixes them, which can brighten a weak or forbidden transition, though not one that parity forbids, and can shrink the spread between polarisations.", "The onsets share the error of HSE06's gap. In our tests on 80 compounds of Cu or Ag, HSE06 missed the measured gap by 0.35 eV on average, and was usually too narrow.", "Coordinates of k are in the reciprocal axes of the conventional cell.", "The remaining notes are on the crystal's structure and ground state.", "r²SCAN+rVV10 puts Cu's and Ag's filled d levels too high, so such a compound's gap is typically 0.6 to 1.1 eV too narrow, and can close.", "With spin–orbit coupling a gap in r²SCAN+rVV10 is usually too narrow, so it needn't be nearer the real one than the gap without."], "caution": "Some of these results are doubtful; see the notes after them.", "structure": {"cell": {"a": 4.409, "b": 14.651, "c": 11.358}, "sites": [["Ag", "4c", 0, 0.4717, 0.25], ["Sr", "4c", 0, 0.7599, 0.25], ["Y", "4a", 0, 0, 0], ["Te", "4c", 0, 0.0892, 0.25], ["Te", "8f", 0, 0.3571, 0.0556]], "relaxed_in": "r²SCAN+rVV10", "starting_structure": "a calculated one, made by putting other elements into a structure from the Materials Project or the Crystallography Open Database and relaxing it with the learned potential PET-OMat"}, "values": {"refractive_index_at_long_wavelengths": 2.84, "electronic_permittivity": 8.07, "refractive_index_at_589_nm": 3.24, "refractive_index_at_589_nm_by_polarisation": {"along a": 3.23, "along b": 3.28, "along c": 3.22}, "birefringence_at_long_wavelengths": 0.024, "birefringence_at_589_nm": 0.066, "abbe_number": null, "onset_of_direct_absorption_at_1_per_μm_eV": 1.77, "onset_above_band_gap_eV": 0.33, "onset_of_direct_absorption_at_10_per_μm_eV": 2.8, "direct_absorption_at_589_nm_per_μm": 1.9, "efficiency_of_an_ideal_solar_cell_0.5_μm_thick_by_direct_absorption_percent": 19.2}, "ground_state": {"method": "r²SCAN+rVV10", "program": "dft", "energy_above_hull_meV_per_atom": 11, "magnetic_order": "none"}, "notes_on_the_results": {"notes": ["Every transition is moved up by 0.34 eV, which makes the least direct gap 1.68 eV, as in HSE06. The band gap in HSE06 is 1.44 eV, and without phonons nothing is absorbed between the two.", "The transition across r²SCAN+rVV10's least direct gap, at the zone-boundary point k = (0, 1, 0), is weak: its Kane energy 2|p|²/m is 0.09 eV, as a mean over polarisations (0.00 along a, 0.00 along b and 0.27 along c). The first transition at that point whose mean Kane energy is 1 eV or more lies 1.10 eV higher.", "Some polarisation reaches 1 per μm at 1.74 eV, and at 2.53 eV all of them do, a spread of 0.78 eV. By axis, it is first reached at 1.74 eV along a, 2.02 eV along b and 2.53 eV along c.", "Up to 9 eV, the mean ε₂, smoothed, has peaks of 12 at 3.4 eV and 13 at 4.3 eV.", "Light of 589 nm lies above the direct gap, so the index there is the real part of a complex one, which we haven't tested and which can change fast with the wavelength. The mean index rises by 0.4317 from 656 to 486 nm, for an Abbe number of 5.2, which doesn't count, since the crystal absorbs at or near those wavelengths.", "Sunlight (AM1.5G) offers 31.2 mA/cm² above the band gap of 1.44 eV, of which a film 500 nm thick on a mirror, with no reflection at its front, absorbs 18.5 by direct transitions. With only the radiative loss of a perfect absorber with that gap, a film's efficiency would be 19.2%.", "Spin–orbit coupling, which is left out, narrows the least direct gap by 0.21 eV, and may move the onsets by as much. The absorption at 589 nm could then be much stronger.", "The remaining notes are on the crystal's structure and ground state.", "The crystal lies 11 meV per atom above another structure of this formula, one from OQMD in space group Pnma."]}, "run_times": {"this_property": ["HSE06 single point with band energies (12 atoms, 48 k-points, bands at 1 k-point): 44 s on 16 vCPUs (AMD EPYC).", "r²SCAN+rVV10 single point with independent-particle optics, 2 runs (12 atoms, 81 k-points): 38 s (1 k-point for the optics, 40 empty bands) and 14 min (85 empty bands) on 4 vCPUs (AMD EPYC).", "Together these used 70 vCPU-minutes."]}}